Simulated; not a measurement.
{"formula": "V3Mo3Al2", "space_group": "R32", "property": "orbital make-up of the electronic states", "method": {"name": "r²SCAN, with Löwdin's projections of the states", "program": "our DFT code", "known_error": "In our tests on 61 crystals, our DFT code and VASP agreed within 0.05 eV on a centre and 1 point on a share nine times in ten, but another choice of orbitals often changes a share by 10 to 60% of itself, and typically moves a centre by 0.1 eV, or by 0.3 for an early metal's d and 0.7 for a metal's p."}, "notes": ["Our DFT code projects the states on free atoms' orbitals, made orthogonal by Löwdin's method, and our own script averages over energy, so counts and shares are approximate.", "A shell's centre is the mean energy of the middle 80% of its filled states, over all its element's atoms, and its marks are the means around their 10% and 90% points. Its count includes its share of the bonds, so a formally empty shell has one too.", "Energies are from the Fermi level, and states are counted down to −17 eV. A shell may have gaps between its marks, so its centre is a mean and needn't be a level. Weight in a distant band can pull a mark far out, and the centre too.", "Densities of states are of both spins, and are converged to about 5%, except beside narrow peaks and in dips. Those at the Fermi level are averaged over about 0.1 eV, so beside a steep edge they take in its tail.", "The rest of the states lies in shells that aren't named, such as most elements' outer s, or in no orbital, as between the atoms. Most metals' empty p shells aren't projected on, so their neighbours' counts and shares take in part of that weight."], "caution": "The crystal's structure or ground state is in some doubt; see the notes after the results.", "values": {"filled_shells": {"V 3d": {"electrons_per_atom": 3.9, "centre_eV": -1.55, "lower_mark_eV": -3.5, "upper_mark_eV": -0.2}, "Mo 4d": {"electrons_per_atom": 5.4, "centre_eV": -2.14, "lower_mark_eV": -4.2, "upper_mark_eV": -0.5}, "Al 3p": {"electrons_per_atom": 2.4, "centre_eV": -2.73, "lower_mark_eV": -4.7, "upper_mark_eV": -0.7}}, "states_at_the_fermi_level_per_eV_per_atom": 0.66, "mean_states_per_eV_per_atom_in_ranges_from_the_fermi_level": {"−1.5 to 0 eV": 1.06, "−0.3 to 0 eV": 1.12, "0 to 0.3 eV": 0.6, "0 to 1.5 eV": 0.58}, "shares_at_the_fermi_level_percent": {"V 3d": 60, "Mo 4d": 27, "Al 3p": 6, "the rest": 7}, "states_at_the_fermi_level_per_eV_per_atom_of_its_element": {"V 3d": 1.06, "Mo 4d": 0.48, "Al 3p": 0.15}}, "structure": {"cell": {"a": 6.888, "c": 8.394}, "sites": [["V", "9d", 0.2556, 0, 0], ["Mo", "9e", 0.7501, 0, 0.5], ["Al", "6c", 0, 0, 0.2452]], "relaxed_in": "r²SCAN", "starting_structure": "a calculated one from the Open Quantum Materials Database"}, "ground_state": {"method": "r²SCAN", "program": "our DFT code", "energy_above_hull_meV_per_atom": 15, "magnetic_order": "ferromagnetic"}, "notes_on_the_results": {"notes": ["Within 1.5 eV of the Fermi level the density of states, per eV and atom and averaged over about 0.1 eV, is highest (1.56) at −0.35 eV. It stays above half of that from −0.97 to −0.08 eV. Within 1.5 eV of the Fermi level it is lowest (0.43) at +0.45 eV.", "The remaining notes are on the crystal's structure and ground state.", "DFT often gives a metal weak moments that the real one lacks, so this one's may not be real."]}, "run_times": {"this_property": ["Our DFT code, r²SCAN single point with density of states (8 atoms, 7×7×7 k-mesh, 14×14×14 k-mesh for the density of states, spin-polarised): 55 s on 16 vCPUs (AMD EPYC)."]}}